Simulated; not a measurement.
{"formula": "Ti2CrCoIr2Ga2", "space_group": "P-4m2", "property": "electric field gradients and quadrupole couplings", "method": {"name": "r²SCAN", "program": "dft", "known_error": "These runs use the DFT code's usual PAW data, as the ground state did."}, "notes": ["The gradients are for atoms at rest. Vzz is the tensor's principal value of largest size. A coupling is the size of eQVzz/h, for the isotope's tabulated quadrupole moment Q (Stone, IAEA, INDC(NDS)-0833, 2021). A site's number counts its element's sites in the structure's order.", "Spin–orbit coupling is left out, which can move the gradients at and beside Ir. In our tests it moved some heavy elements' by next to nothing, and Bi's in Bi₂Se₃ by over half.", "The gradients are those of the magnetic state, whose order, uneven filling of the orbitals or slight distortion can give a site a gradient or an asymmetry that the structure's symmetry forbids. Where it makes a site's atoms differ, the largest is given. An NQR line leaves out the hyperfine field of that order, which would split it.", "The remaining notes are on the crystal's structure and ground state.", "r²SCAN can give a metal moments that are too large, or that the real one lacks, and can choose the wrong order."], "caution": "Some of these results are doubtful; see the notes after them.", "values": {"sites": {"Ti": {"Vzz_1e21_V_per_m2": 0.63, "asymmetry": 0.69, "isotope": "49Ti", "quadrupole_coupling_size_MHz": 3.76, "highest_NQR_line_MHz": 0.766}, "Cr": {"Vzz_1e21_V_per_m2": 1.04, "asymmetry": 0.0, "isotope": "53Cr", "quadrupole_coupling_size_MHz": 3.79, "highest_NQR_line_MHz": 1.9}, "Co": {"Vzz_1e21_V_per_m2": -0.18, "asymmetry": 0.0, "isotope": "59Co", "quadrupole_coupling_size_MHz": 1.88, "highest_NQR_line_MHz": 0.402}, "Ir1": {"Vzz_1e21_V_per_m2": -0.56, "asymmetry": 0.0, "Vzz_axis": "along c", "isotope": "191Ir", "quadrupole_coupling_size_MHz": 11.0, "highest_NQR_line_MHz": 5.5}, "Ir2": {"Vzz_1e21_V_per_m2": 4.51, "asymmetry": 0.0, "Vzz_axis": "along c", "isotope": "191Ir", "quadrupole_coupling_size_MHz": 89.0, "highest_NQR_line_MHz": 44.5}, "Ga": {"Vzz_1e21_V_per_m2": -0.95, "asymmetry": 0.66, "isotope": "69Ga", "quadrupole_coupling_size_MHz": 3.93, "highest_NQR_line_MHz": 2.11}}}, "structure": {"cell": {"a": 4.265, "c": 6.093}, "sites": [["Ti", "2g", 0, 0.5, 0.258], ["Cr", "1a", 0, 0, 0], ["Co", "1c", 0.5, 0.5, 0.5], ["Ir", "1b", 0.5, 0.5, 0], ["Ir", "1d", 0, 0, 0.5], ["Ga", "2g", 0, 0.5, 0.7418]], "relaxed_in": "r²SCAN", "starting_structure": "a calculated one from the Open Quantum Materials Database"}, "ground_state": {"method": "r²SCAN", "program": "dft", "energy_above_hull_meV_per_atom": 0, "magnetic_order": "ferrimagnetic"}, "notes_on_the_results": {"notes": ["By Löwdin's projections in the DFT code, Ir1's d orbitals hold 8.03 electrons, and dxy + dx²−y² − (dxz + dyz)/2 − dz² is −0.03, with z along the axis of Vzz; Ir2's d orbitals hold 8.02 electrons, and dxy + dx²−y² − (dxz + dyz)/2 − dz² is +0.05, with z along the axis of Vzz. These counts move charge from anions to cations, so they compare only between sites with like neighbours, and to about 0.03 electron. A positive imbalance makes Vzz more positive, but uneven p orbitals, which aren't counted, often outweigh it.", "The gradient at Ir1 and Ir2 is less sure than the known error says.", "At Ti, Cr, Co and Ga, a coarser mesh of k-points may change the gradient by up to a quarter, or by 0.04 × 10²¹ V/m² where it is small."]}, "run_times": {"this_property": ["r²SCAN single point with electric field gradients (8 atoms, 3,528 k-points, spin-polarised): 2.0 min on 16 vCPUs (Intel Xeon).", "r²SCAN single point with electric field gradients on a coarser k-mesh as a check (8 atoms, 1,694 k-points, spin-polarised): 1.9 min on 4 vCPUs (Intel Xeon).", "r²SCAN single point (8 atoms, 768 k-points, spin-polarised): 1.8 min on 4 vCPUs (AMD EPYC).", "Together these used 47 vCPU-minutes."]}}